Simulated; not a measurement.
{"formula": "Y3Mn2Fe7", "space_group": "R-3m", "property": "magnetic ground state among collinear orders", "method": {"name": "r²SCAN", "program": "dft", "known_error": "On metals of V to Ni other than oxides and halides in our tests, it told rightly whether a magnet has a net moment or is an antiferromagnet in 82 of 96, made strong magnets' net moments 14% too large on average, and gave moments to 13 of 22 that have no magnetic order. Its competing phases and elements may have used any of our builds. Put on one zero, their energies agreed within 0.13 meV per atom in nine of ten, but about one magnetic run in fifty ended in another state."}, "notes": ["The moments are spins alone, and a site's is that within a sphere whose radius is about 0.4 of its atom's shortest bond.", "A label such as Y1 counts that element's sites, in the structure's order.", "Moments that are too large can reverse the polarisation's sign, as they do in iron.", "r²SCAN puts the magnetic metals Cr, Fe and Co too low in energy beside many of their compounds, so one that has been made can seem unstable, most of all where that element is among its competing phases.", "In our tests r²SCAN made most magnetic metals' net moments too large, a few by over half. A weak moment can be several times too large, and even a large one may not be real."], "caution": "Some of these results are doubtful; see the notes after them.", "structure": {"cell": {"a": 5.223, "c": 24.939}, "sites": [["Y", "3a", 0, 0, 0], ["Y", "6c", 0, 0, 0.1418], ["Mn", "6c", 0, 0, 0.3327], ["Fe", "3b", 0, 0, 0.5], ["Fe", "18h", 0.1655, 0.8345, 0.4169]], "relaxed_in": "r²SCAN", "starting_structure": "a calculated one from the Alexandria database"}, "values": {"magnetic_order": "ferromagnetic", "kind_of_order_is_decided_in_this_method": true, "net_moment_μB_per_formula_unit": 21.73, "magnetisation_T": 1.29, "site_moments_μB": {"Y1": -0.43, "Y2": -0.48, "Mn": 3.5, "Fe1": 2.56, "Fe2": 2.72}, "spin_polarisation_at_fermi_level_percent": -40, "list_of_orders": [{"order": "parallel spins", "energy_meV_per_magnetic_atom": 0}, {"order": "spins opposed in none of the Fe1–Fe2 pairs at 2.56 Å, half of the Fe2–Mn pairs at 2.57 Å and all of the Fe1–Mn pairs at 4.17 Å", "energy_meV_per_magnetic_atom": 22}, {"order": "spins opposed in none of the Fe1–Fe2 pairs at 2.56 Å, half of the Fe2–Mn pairs at 2.57 Å and none of the Fe1–Mn pairs at 4.17 Å", "energy_meV_per_magnetic_atom": 22}, {"order": "Fe opposed to Mn (spins opposed in none of the Fe1–Fe2 pairs at 2.56 Å, all of the Fe2–Mn pairs at 2.57 Å and all of the Fe1–Mn pairs at 4.17 Å)", "energy_meV_per_magnetic_atom": 38}, {"order": "spins opposed in all of the Fe1–Fe2 pairs at 2.56 Å, none of the Fe2–Mn pairs at 2.57 Å and all of the Fe1–Mn pairs at 4.17 Å", "energy_meV_per_magnetic_atom": 115}]}, "ground_state": {"method": "r²SCAN", "program": "dft", "energy_above_hull_meV_per_atom": 82}, "notes_on_the_results": {"notes": ["By their coarse meshes of k-points, the list's energies can be several meV off.", "The polarisation is averaged over about 0.1 eV, and is negative since it favours the minority spin.", "The opposed moments on Y are too small to count in the order's name, and over 0.5 μB they would make it ferrimagnetic.", "This is the lowest state found from 15 collinear starts. The list's distances and energies, per Mn or Fe atom, are from rougher runs with fewer k-points, on the structure relaxed from parallel spins. With the two compared states relaxed and with the full k-points, the best other state (spins opposed in none of the Fe1–Fe2 pairs at 2.56 Å, half of Fe2–Mn at 2.57 Å and none of Fe1–Mn at 4.17 Å) lies 13.1 meV per Mn or Fe atom higher. The list leaves out further states, from +30 up."]}}